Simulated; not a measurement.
{"formula": "YFeSbO6", "space_group": "P312", "property": "relaxed structure and formation energy", "method": {"name": "r²SCAN+U (U = 2.5 eV on Fe)", "program": "dft", "known_error": "On oxides and halides with a U in our tests, it missed measured formation enthalpies by 0.03 eV per atom and volumes by 1% on average. Its competing phases and elements may have used any of our builds. Put on one zero, their energies agreed within 0.13 meV per atom in nine of ten, but about one magnetic run in fifty ended in another state."}, "notes": ["A learned potential took the relaxation's first steps, and DFT finished it. No distortion of lower symmetry was looked for, except any that an order of spins or orbitals brings, so the crystal may be unstable against one.", "The values with spin–orbit coupling rest on a further run, with no atom moved and the spins started along c. All the others leave it out.", "The hull is built from a list of measured and predicted phases of these elements, in the same method. Most of those were relaxed by a learned potential and then loosely by DFT, which in a few left the potential's cell as it was.", "The energies of the metals with a U, and of O₂, F₂ and Cl₂, each have a shift that is fitted to measured formation enthalpies.", "Our list of phases has no other structure of this formula, so none was compared.", "In our tests on oxides, the gap in r²SCAN with a U missed measured ones by 0.5 eV on average, and was about as often too wide as too narrow.", "r²SCAN+U can choose the wrong magnetic order, or give one to a crystal that really has none."], "caution": "Some of these results are doubtful; see the notes after them.", "values": {"formation_energy_eV_per_atom": -2.212, "energy_above_hull_meV_per_atom": 80, "band_gap_eV": 0.6, "gap_is_direct": false, "least_direct_gap_eV": 0.73, "density_g_per_cm3": 5.41, "volume_Å3_per_atom": 12.37, "magnetic_order": "ferromagnetic", "kind_of_order_is_decided_in_this_method": false, "net_moment_μB_per_formula_unit": 4.0, "formation_energy_with_spin_orbit_eV_per_atom": -2.207, "band_gap_with_spin_orbit_eV": 0.6, "dimensions_of_bonding": 3, "is_polar": false, "nearest_neighbours_Å": {"Fe–O": 1.95, "Sb–O": 1.98, "Y–O": 2.3}, "neighbours": {"Y": "6 O at 2.30 Å [YO₆ octahedron]", "Fe": "6 O at 1.95 Å [FeO₆ octahedron, angles 83 to 93°]", "Sb": "6 O at 1.98 Å [SbO₆ octahedron, angles 81 to 93°]", "O": "1 Fe at 1.95 Å, 1 Sb at 1.98 Å (Fe–O–Sb 98°) and 1 Y at 2.30 Å"}, "shortest_distances_of_other_pairs_Å": {"Fe–Sb": 2.96, "Y–Fe": 3.84, "Y–Sb": 3.84}, "lowest_mixture_of_other_formulas": [{"formula": "YSbO4", "space_group": "P-1", "share_of_atoms": 0.667, "formation_energy_eV_per_atom": -2.728, "structure_is_from": "the Materials Project"}, {"formula": "Fe2O3", "space_group": "R-3c", "share_of_atoms": 0.278, "formation_energy_eV_per_atom": -1.703, "structure_is_from": "the Materials Project"}, {"formula": "O2", "share_of_atoms": 0.056}], "energy_above_that_mixture_meV_per_atom": 80}, "structure": {"cell": {"a": 5.123, "c": 4.897}, "sites": [["Y", "1a", 0, 0, 0], ["Fe", "1d", "1/3", "2/3", 0.5], ["Sb", "1f", "2/3", "1/3", 0.5], ["O", "6l", 0.0048, 0.3647, 0.279]], "relaxed_in": "r²SCAN+U (U = 2.5 eV on Fe)", "before_relaxation": {"source": "a calculated one, made by putting other elements into a structure from the Materials Project or the Crystallography Open Database and relaxing it with the learned potential PET-OMat", "space_group": "P312", "cell": {"a": 5.195, "c": 4.914}, "sites": [["Y", "1a", 0, 0, 0], ["Fe", "1d", "1/3", "2/3", 0.5], ["Sb", "1f", "2/3", "1/3", 0.5], ["O", "6l", 0.0024, 0.3611, 0.2769]]}}, "notes_on_the_results": {"notes": ["Through its 6 O, Y shares corners with 6 Fe and 6 Sb. Through its 6 O, Fe shares edges with 3 Sb, and corners with 6 Y. Through its 6 O, Sb shares edges with 3 Fe, and corners with 6 Y.", "The formation energy is relative to hcp Y (ferromagnetic in r²SCAN, unlike the real metal; the moments lower that metal by about 40 meV per Y atom), Fe's fitted energy, rhombohedral Sb and O₂'s fitted energy.", "The magnetic order is undecided, since the lowest states are too close to rank with confidence.", "A distortion to a lower symmetry strains the crystal by up to 2.8% and shifts atoms by up to 0.08 Å, which is averaged out in the structure that is given. Before that averaging, Fe has 6 O (2 at 1.88, 2 at 1.89 and 2 at 2.07 Å).", "Occupations of the d shells' natural orbitals, out of 1 for each spin, with U = 2.5 eV on Fe: Fe, majority 1.00 × 2, 0.99 × 2, 0.71 and minority 0.37, 0.31, 0.15, 0.12 × 2.", "The electrons with a U may settle in several states, and this is the lowest that a search found in this cell.", "The band gap is indirect, from A to a point near k = (0.4, 0, 0.5). Both edges of the gap belong to the majority spin. The least direct gap within one spin lies at a point near k = (0.38, 0, 0.5). Here k is in the reciprocal axes of the conventional cell."]}, "run_times": {"relaxation_and_ground_state": ["r²SCAN+U single point, 35 runs: from 8 s (9 atoms, 48 k-points, spin-polarised, light settings) to 37 s (9 atoms, 96 k-points, spin-polarised) on 4 vCPUs (AMD EPYC), summing to 12 min.", "r²SCAN+U single point, 21 runs (spin-polarised): from 12 s (9 atoms, 360 k-points) to 64 s (36 atoms, 96 k-points, light settings) on 16 vCPUs (AMD EPYC), summing to 8.3 min.", "r²SCAN+U search for the lowest filling of the orbitals, 5 runs (9 atoms, 3×3×3 k-mesh, spin-polarised, light settings): 8 s to 2.0 min each on 4 vCPUs (AMD EPYC), summing to 5.2 min.", "r²SCAN+U relaxation, 8 runs (spin-polarised): from 14 s (9 atoms, 384 k-points, 2 steps) to 47 s (9 atoms, 384 k-points, 11 steps) on 16 vCPUs (AMD EPYC), summing to 3.5 min.", "r²SCAN+U relaxation (9 atoms, 96 k-points, spin-polarised, 6 steps): 28 s on 4 vCPUs (AMD EPYC).", "r²SCAN+U single point (9 atoms, 96 k-points, spin-polarised): 26 s on 4 vCPUs (AMD EPYC).", "r²SCAN+U single point with band energies, 2 runs (9 atoms, 360 k-points, spin-polarised): 14 s (bands at 15 k-points) and 27 s (bands at 294 k-points) on 16 vCPUs (AMD EPYC).", "r²SCAN+U single point with band energies (9 atoms, 5×5×5 k-mesh, bands at 18 k-points, spin-polarised): 18 s on 4 vCPUs (AMD EPYC).", "r²SCAN+U+SOC single point with band energies (9 atoms, 5×5×5 k-mesh, bands at 18 k-points): 19 s on 16 vCPUs (AMD EPYC).", "Together these used 4.6 vCPU-hours."]}}